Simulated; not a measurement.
{"formula": "NiRu3P2", "space_group": "Pmc2_1", "property": "Mössbauer parameters", "of": {"nucleus": "99Ru"}, "method": {"name": "r²SCAN", "program": "dft", "known_error": "In our tests its isomer shifts missed 11 measured ones by 0.06 mm/s on average, of a range of 1.9."}, "notes": ["The parameters are for atoms at rest. Velocities are for the γ ray of 89.4 keV. The coupling is eQVzz, for the excited level's tabulated quadrupole moment Q of +231 mb (Stone, IAEA, INDC(NDS)-0833, 2021). A site's number counts its element's sites in the structure's order.", "The isomer shift is against Ru metal, from the density at the nucleus by a straight line that is fitted to the measured shifts of 11 sites. Four of those are complex ions, which we calculated in salts of our own choice. We haven't compared this nucleus's calculated couplings with measured ones."], "structure": {"cell": {"a": 3.855, "b": 6.984, "c": 5.616}, "sites": [["Ni", "2a", 0, 0.0733, 0], ["Ru", "2a", 0, 0.3177, 0.3887], ["Ru", "2b", 0.5, 0.1647, 0.6854], ["Ru", "2b", 0.5, 0.4301, 0.0549], ["P", "2a", 0, 0.3561, 0.7964], ["P", "2b", 0.5, 0.147, 0.2771]], "relaxed_in": "r²SCAN", "starting_structure": "a calculated one, made by putting other elements into a structure from the Materials Project or the Crystallography Open Database and relaxing it with the learned potential PET-OMat"}, "values": {"sites": {"Ru1": {"isomer_shift_mm_per_s": -0.36, "quadrupole_coupling_mm_per_s": 0.14, "Vzz_1e21_V_per_m2": 1.81, "asymmetry": 0.07, "Vzz_axis": "at 61° to its shortest bond (to P)"}, "Ru2": {"isomer_shift_mm_per_s": -0.4, "quadrupole_coupling_mm_per_s": 0.24, "Vzz_1e21_V_per_m2": 3.13, "asymmetry": 0.14, "Vzz_axis": "towards a neighbouring P"}, "Ru3": {"isomer_shift_mm_per_s": -0.61, "quadrupole_coupling_mm_per_s": 0.39, "Vzz_1e21_V_per_m2": 5.07, "asymmetry": 0.03, "Vzz_axis": "at 63° to its shortest bond (to P)"}}, "mean_isomer_shift_mm_per_s": -0.46}, "ground_state": {"method": "r²SCAN", "program": "dft", "energy_above_hull_meV_per_atom": 112, "magnetic_order": "none"}, "notes_on_the_results": {"notes": ["By Löwdin's projections, Ru1's d orbitals hold 7.47 electrons, and dxy + dx²−y² − (dxz + dyz)/2 − dz² is −0.01, with z along the axis of Vzz; Ru2's d orbitals hold 7.50 electrons, and dxy + dx²−y² − (dxz + dyz)/2 − dz² is +0.15, with z along the axis of Vzz; Ru3's d orbitals hold 7.43 electrons, and dxy + dx²−y² − (dxz + dyz)/2 − dz² is +0.17, with z along the axis of Vzz. These counts move charge from anions to cations, so they compare only between sites with like neighbours, and to about 0.03 electron. A positive imbalance makes Vzz more positive, but uneven p orbitals, which aren't counted, often outweigh it."]}, "run_times": {"this_property": ["r²SCAN single point with electric field gradients (12 atoms, 1,260 k-points): 47 s on 16 vCPUs (Intel Xeon).", "r²SCAN single point with electric field gradients (12 atoms, 540 k-points): 46 s on 4 vCPUs (AMD EPYC).", "r²SCAN single point (12 atoms, 540 k-points): 70 s on 4 vCPUs (AMD EPYC).", "Together these used 20 vCPU-minutes."]}}